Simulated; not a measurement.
{"formula": "ScTiTaO6", "space_group": "P4_2nm", "property": "Seebeck coefficient against doping and temperature", "of": {"carriers": "electrons"}, "method": {"name": "Boltzmann equation at a constant relaxation time, on HSE06's bands with spin–orbit coupling, as our own script fitted them to its levels and r²SCAN's", "program": "The DFT code and BoltzTraP2 26.3.1", "known_error": "In our only tests with gaps over 1 eV in r²SCAN, on three oxides and TiCoSb, whose gaps reach 2.2 eV, it fell short of all 14 measured coefficients, typically by a third. Our checks add no k-points between the lines that a note describes, so a value can occasionally be off by several times what they show, above all where many bands cross near an edge, as in a supercell."}, "notes": ["Each mass is that of one parabolic band with as many electrons and the same conductivity or Seebeck coefficient.", "The values without an axis are for grains of all orientations side by side.", "While one sign of carrier conducts, the coefficient depends on how the relaxation time changes with energy, and not on its length. The second set of values has scattering in proportion to the density of states, which in doped crystals missed measurements by more, nearly always falling short, and sometimes had the wrong sign.", "Doping only moves the Fermi level in the static crystal's bands, which is crude at 10²¹ per cm³. Phonon drag and polarons are left out, and whether the crystal can be so doped or so heated isn't calculated.", "The remaining notes are on the crystal's structure and ground state.", "The gap in r²SCAN is typically 20 to 30% too narrow, by our tests."], "caution": "Some of these results are doubtful; see the notes after them.", "values": {"net_doping_per_cm3": [1e+18, 1e+19, 1e+20, 1e+21], "seebeck_coefficient_microvolt_per_K": {"300 K": [-679, -481, -285, -104], "600 K": [-752, -554, -356, -163], "900 K": [-790, -592, -394, -198]}, "seebeck_coefficient_with_scattering_by_density_of_states_microvolt_per_K": {"300 K": [-643, -444, -249, -83], "600 K": [-718, -520, -322, -132], "900 K": [-757, -558, -360, -164]}, "seebeck_coefficient_by_axis_microvolt_per_K": {"a": {"300 K": [-678, -480, -283, -106], "600 K": [-761, -563, -365, -177], "900 K": [-806, -607, -409, -215]}, "c": {"300 K": [-680, -482, -286, -103], "600 K": [-745, -546, -348, -152], "900 K": [-777, -579, -380, -182]}}, "conductivity_over_relaxation_time_1e18_per_ohm_m_s": {"300 K": [0.013, 0.13, 1.3, 12], "600 K": [0.012, 0.12, 1.2, 11], "900 K": [0.0099, 0.099, 0.98, 9.1]}, "conductivity_over_relaxation_time_by_axis_1e18_per_ohm_m_s": {"a": {"300 K": [0.0085, 0.085, 0.84, 7.5], "600 K": [0.0075, 0.075, 0.75, 7.1], "900 K": [0.0068, 0.067, 0.67, 6.4]}, "c": {"300 K": [0.023, 0.23, 2.3, 22], "600 K": [0.02, 0.2, 2.0, 18], "900 K": [0.016, 0.16, 1.6, 15]}}, "fermi_level_above_the_conduction_band_bottom_eV": {"300 K": [-0.15, -0.09, -0.02, 0.07], "600 K": [-0.34, -0.22, -0.1, 0.04], "900 K": [-0.56, -0.38, -0.2, 0.0]}, "conductivity_mass_in_electron_masses": {"300 K": [2.1, 2.1, 2.1, 2.3], "600 K": [2.4, 2.4, 2.4, 2.6], "900 K": [2.9, 2.9, 2.9, 3.1]}, "seebeck_mass_in_electron_masses": {"300 K": [4.2, 4.2, 4.2, 3.8], "600 K": [3.7, 3.7, 3.7, 3.5], "900 K": [3.3, 3.3, 3.3, 3.1]}, "highest_power_factor_over_relaxation_time_1e10_W_per_m_K2_s": {"300 K": 15, "600 K": 29, "900 K": 36}, "doping_at_that_power_factor_per_cm3": {"300 K": 5e+20, "600 K": 9e+20, "900 K": 1e+21}, "seebeck_coefficient_at_that_power_factor_microvolt_per_K": {"300 K": -160, "600 K": -172, "900 K": -198}, "gap_of_these_bands_eV": 3.91}, "structure": {"cell": {"a": 4.706, "c": 9.213}, "sites": [["Sc", "2a", 0, 0, 0], ["Ti", "2a", 0, 0, 0.3316], ["Ta", "2a", 0, 0, 0.666], ["O", "4c", 0.1869, 0.1869, 0.4964], ["O", "4c", 0.1999, 0.1999, 0.175], ["O", "4c", 0.2024, 0.2024, 0.8216]], "relaxed_in": "r²SCAN", "starting_structure": "a calculated one from the Alexandria database"}, "ground_state": {"method": "r²SCAN", "program": "dft", "energy_above_hull_meV_per_atom": 28, "magnetic_order": "none"}, "notes_on_the_results": {"notes": ["The bands are r²SCAN's, corrected by a fit to HSE06's own levels at 36 k-points. Near the edges the fit misses a point that is left out of it by about 3 meV, on average.", "The bands have a gap of 3.91 eV, against a gap of 2.75 eV in r²SCAN with spin–orbit coupling.", "Within 0.3 eV of their bottom, the conduction bands have minima at a point near k = (0.19, 0.14, 0) (one valley, in one spin–orbit branch), at a point near k = (0.19, 0.14, 0) (one valley, in one spin–orbit branch, 0.03 eV higher), at R (2 valleys, in one spin–orbit branch, 0.17 eV higher) and at R (2 valleys, 0.21 eV higher). Here k is in the reciprocal axes of the conventional cell. Valleys with a barrier of under 15 meV between them count as one. Where the coupling parts the spins, a valley that is named for a point may lie beside it. Where two bands cross, the interpolation can make the crossing look like a valley.", "The sums count the calculated bands' states within 1.2 eV of the band edges, with BoltzTraP2's limit on the Fermi function's argument (fd._FD_XMAX) set to 60. For the second set, our script finds the mean squared velocity at each energy in bins of 0.005 meV, on up to eight randomly shifted k-meshes.", "BoltzTraP2 interpolated the bands from 305 k-points that symmetry leaves distinct, and misses further points near the edges by about 1 meV. The crystal's lattice planes lie up to 9.2 Å apart, so each k-point near a band edge was put on a line of 12 across the zone, at right angles to those planes. As a check, the sums were repeated with lines of half as many, and with a Fourier series that is smoother from one line to the next, each time with other random shifts. That changes the given tables of Seebeck coefficients and conductivities by 2% or less, with a coefficient's size taken as at least 86 μV/K and at most 500.", "The highest power factor is sought among the dopings of 10¹⁷ to 10²¹ per cm³ that give the coefficient the carriers' own sign, and leave the Fermi level within 0.5 eV of the gap. At 900 K it is still rising at one of those limits."]}, "run_times": {"this_property": ["r²SCAN+SOC single point with band energies, 5 runs (18 atoms, 75 k-points): from 10 s (bands at 6 k-points) to 29 s (bands at 56 k-points) on 16 vCPUs, summing to 88 s.", "Gaussian-process model of a hybrid's correction to the bands, 3 runs: 1 to 2 s each on 4 vCPUs (AMD EPYC), summing to 5 s.", "HSE06+SOC single point with band energies, 2 runs (18 atoms, 18 k-points, light settings): 2.4 min (bands at 18 k-points) and 3.1 min (bands at 12 k-points) on 16 vCPUs.", "r²SCAN+SOC single point with band energies, 2 runs (18 atoms, 75 k-points, bands at 97 k-points): 89 s to 2.2 min each on 16 vCPUs (Intel Xeon).", "BoltzTraP2, band interpolation and Boltzmann transport, 3 runs (18 atoms, 28 bands): from 33 s to 55 s (both of those: 305 irreducible k-points) on 4 vCPUs (AMD EPYC), summing to 2.2 min.", "BoltzTraP2, band interpolation and search for valleys (18 atoms, 28 bands, 117 irreducible k-points): 4 s on 4 vCPUs (AMD EPYC).", "Together these used 3.0 vCPU-hours."]}}